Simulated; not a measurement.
{"formula": "MgFe3O(PO4)3", "space_group": "P2_1/m", "property": "refractive index and optical absorption", "method": {"name": "r²SCAN+U by independent particles, moved to HSE06's gap, without excitons, local fields, phonons or spin–orbit coupling", "program": "dft", "known_error": "We have no test on magnets, and in our tests on 54 other crystals with direct gaps over 1.2 eV, it missed the refractive index measured below the gap by 3% on average."}, "notes": ["In a magnet one shift for all transitions is crude, and those within an ion's own shell, which colour many such crystals, are missing.", "The onsets share the error of HSE06's gap. In our tests on 44 magnetic insulators of 3d metals, HSE06 missed the measured gap, mostly an edge of absorption, by 0.7 eV on average, and was usually too wide.", "Coordinates of k are in the reciprocal axes of the conventional cell.", "The remaining notes are on the crystal's structure and ground state.", "In our tests on oxides, the gap in r²SCAN with a U missed measured ones by 0.5 eV on average, and was about as often too wide as too narrow.", "r²SCAN+U can choose the wrong magnetic order, or give one to a crystal that really has none."], "structure": {"cell": {"a": 7.54, "b": 6.294, "c": 9.912, "beta": 100.49}, "sites": [["Mg", "2e", 0.3651, 0.25, 0.8128], ["Fe", "2a", 0, 0, 0], ["Fe", "2e", 0.3493, 0.25, 0.2107], ["Fe", "2e", 0.7854, 0.25, 0.427], ["P", "2e", 0.2196, 0.25, 0.5043], ["P", "2e", 0.6759, 0.25, 0.1046], ["P", "2e", 0.728, 0.25, 0.7573], ["O", "2e", 0.0306, 0.25, 0.4158], ["O", "2e", 0.122, 0.25, 0.099], ["O", "2e", 0.3553, 0.25, 0.4077], ["O", "2e", 0.4896, 0.25, 0.0139], ["O", "2e", 0.6251, 0.25, 0.2494], ["O", "2e", 0.7773, 0.25, 0.6163], ["O", "2e", 0.9062, 0.25, 0.8655], ["O", "4f", 0.2158, 0.5445, 0.9054], ["O", "4f", 0.2498, 0.0619, 0.6057], ["O", "4f", 0.3904, 0.5622, 0.2167]], "relaxed_in": "r²SCAN+U (U = 2.5 eV on Fe)", "starting_structure": "a calculated one from the Materials Project"}, "values": {"refractive_index_at_long_wavelengths": 1.82, "electronic_permittivity": 3.32, "refractive_index_at_589_nm": 1.88, "refractive_index_at_589_nm_by_polarisation": {"at 22° from c": 1.84, "along b": 1.89, "at 33° from a": 1.9}, "birefringence_at_long_wavelengths": 0.053, "birefringence_at_589_nm": 0.065, "abbe_number": 19, "onset_of_direct_absorption_at_1_per_μm_eV": 3.62, "onset_above_band_gap_eV": 0.35, "onset_of_direct_absorption_at_10_per_μm_eV": 3.95, "direct_absorption_at_589_nm_per_μm": 0, "efficiency_of_an_ideal_solar_cell_0.5_μm_thick_by_direct_absorption_percent": 0.8}, "ground_state": {"method": "r²SCAN+U", "program": "dft", "energy_above_hull_meV_per_atom": 34, "magnetic_order": "ferrimagnetic"}, "notes_on_the_results": {"notes": ["Every transition is moved up by 1.01 eV, which makes the least direct gap 3.48 eV, as in HSE06. The band gap in HSE06 is 3.27 eV, and without a phonon or the flip of a spin nothing is absorbed between the two.", "The transition across r²SCAN+U's least direct gap, at the zone-boundary point k = (0, 0, 0.5), is forbidden or nearly so: its Kane energy 2|p|²/m is under 0.01 eV. The first transition at that point whose mean Kane energy is 1 eV or more lies 1.62 eV higher.", "Some polarisation reaches 1 per μm at 3.60 eV, and at 3.75 eV all of them do, a spread of 0.15 eV. The first polarisation lies at 29° from a and the last at 13° from c, 84° apart.", "Up to 10 eV, the mean ε₂, smoothed by 0.1 eV, has a peak of 2.6 at 5.1 eV."]}, "run_times": {"this_property": ["HSE06 single point with band energies (40 atoms, 18 k-points, bands at 7 k-points, spin-polarised): 82 s on 16 vCPUs (AMD EPYC).", "r²SCAN+U single point with independent-particle optics (40 atoms, 96 k-points, 292 bands, k·p interpolation between the k-points, spin-polarised): 2.6 min on 16 vCPUs (AMD EPYC).", "r²SCAN+U single point with independent-particle optics (40 atoms, 96 k-points, 1 k-point for the optics, 84 empty bands, spin-polarised): 1.7 min on 16 vCPUs (AMD EPYC).", "Together these used 91 vCPU-minutes."]}}